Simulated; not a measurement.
{"formula": "Zr3Nb2Sn3", "space_group": "P6_3/mcm", "property": "electric field gradients and quadrupole couplings", "method": {"name": "r²SCAN", "program": "dft", "known_error": "In our tests on 74 crystals, 83 quadrupole couplings of various elements lay typically 10% from the measured ones, and within 25% four times in five, though small ones can be far off."}, "notes": ["The gradients are for atoms at rest. Vzz is the tensor's principal value of largest size. A coupling is the size of eQVzz/h, for the isotope's tabulated quadrupole moment Q (Stone, IAEA, INDC(NDS)-0833, 2021).", "Spin–orbit coupling is left out, which can move the gradients at and beside Sn. In our tests it moved some heavy elements' by next to nothing, and Bi's in Bi₂Se₃ by over half."], "caution": "Some of these results are doubtful; see the notes after them.", "values": {"sites": {"Zr": {"Vzz_1e21_V_per_m2": -3.52, "asymmetry": 0.73, "isotope": "91Zr", "quadrupole_coupling_size_MHz": 15.0, "highest_NQR_line_MHz": 4.15}, "Nb": {"Vzz_1e21_V_per_m2": -6.77, "asymmetry": 0.0, "Vzz_axis": "along c (towards a neighbouring Nb)", "isotope": "93Nb", "quadrupole_coupling_size_MHz": 52.4, "highest_NQR_line_MHz": 8.73}, "Sn": {"Vzz_1e21_V_per_m2": 10.3, "asymmetry": 0.63}}}, "structure": {"cell": {"a": 8.375, "c": 5.623}, "sites": [["Zr", "6g", 0.2476, 0, 0.25], ["Nb", "4d", "1/3", "2/3", 0], ["Sn", "6g", 0.6043, 0, 0.25]], "relaxed_in": "r²SCAN", "starting_structure": "a guess, made by putting other elements into another crystal's structure, and relaxing or resizing it with learned potentials"}, "ground_state": {"method": "r²SCAN", "program": "dft", "energy_above_hull_meV_per_atom": 4, "magnetic_order": "none"}, "notes_on_the_results": {"notes": ["By Löwdin's projections, Nb's d orbitals hold 4.43 electrons, and dxy + dx²−y² − (dxz + dyz)/2 − dz² is −0.10, with z along the axis of Vzz. These counts move charge from anions to cations, so they compare only between sites with like neighbours, and to about 0.03 electron. A positive imbalance makes Vzz more positive, but uneven p orbitals, which aren't counted, often outweigh it.", "At Zr and Sn, a coarser mesh of k-points may change the gradient by up to a quarter, or by 0.04 × 10²¹ V/m² where it is small."]}, "run_times": {"this_property": ["r²SCAN single point with electric field gradients (16 atoms, 768 k-points): 17 s on 16 vCPUs (AMD EPYC).", "r²SCAN single point with electric field gradients (16 atoms, 324 k-points): 29 s on 4 vCPUs (AMD EPYC).", "r²SCAN single point (16 atoms, 324 k-points): 46 s on 4 vCPUs (AMD EPYC).", "Together these used 9.5 vCPU-minutes."]}}